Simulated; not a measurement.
{"formula": "RuBr3F", "space_group": "P2/c", "property": "relaxed structure and formation energy", "method": {"name": "r²SCAN+rVV10", "program": "dft", "known_error": "On layered crystals in our tests, it missed measured formation enthalpies by 0.08 eV per atom and volumes by 1.9% on average. Its competing phases and elements may have used any of our builds. Put on one zero, their energies agreed within 0.13 meV per atom in nine of ten, but about one magnetic run in fifty ended in another state."}, "notes": ["The hull is built from a list of measured and predicted phases of these elements, in the same method. Most of those were relaxed by a learned potential and then loosely by DFT, which in a few left the potential's cell as it was.", "In our tests the cohesive energies of 22 transition metals missed by 0.4 eV per atom on average, and a compound carries its elements' errors in proportion.", "The states at the Fermi level are averaged over about 0.1 eV.", "A label such as Br1 counts that element's sites, in the structure's order.", "The formation energy is relative to hcp Ru, solid Br₂ and F₂ molecules.", "Our list of phases has no other structure of this formula, so none was compared.", "Without a U, r²SCAN+rVV10 can turn an insulating oxide or halide with moments into a metal.", "The calculation leaves out spin–orbit coupling, which is strong on Ru, and can change or remove the moments, and with them the order and any gap.", "r²SCAN+rVV10 can give a metal moments that are too large, or that the real one lacks, and can choose the wrong order."], "values": {"formation_energy_eV_per_atom": -0.657, "energy_above_hull_meV_per_atom": 117, "cohesive_energy_eV_per_atom": 3.06, "band_gap_eV": 0.0, "states_at_fermi_level_per_eV_per_atom": 0.35, "unenhanced_sommerfeld_coefficient_mJ_per_K2_per_mol_of_atoms": 0.82, "density_g_per_cm3": 4.07, "volume_Å3_per_atom": 29.33, "magnetic_order": "antiferromagnetic", "kind_of_order_is_decided_in_this_method": true, "net_moment_μB_per_formula_unit": 0.0, "dimensions_of_bonding": 2, "is_polar": false, "nearest_neighbours_Å": {"Ru–F": 2.06, "Ru–Br": 2.35}, "neighbours": {"Ru": "2 F at 2.06 and 2.08 Å (73° apart) and 4 Br at 2.35 to 2.51 Å [RuF₂Br₄ octahedron, angles 73 to 96°]", "Br1": "1 Ru at 2.47 Å and 2 Br at 2.77 and 2.81 Å", "Br2": "2 Ru at 2.45 and 2.51 Å (95° apart)", "Br3": "1 Ru at 2.35 Å", "F": "2 Ru at 2.06 and 2.08 Å (105° apart)"}, "shortest_distances_of_other_pairs_Å": {"Ru–Ru": 3.3}, "lowest_mixture_of_other_formulas": [{"formula": "RuBr4", "space_group": "Pbca", "share_of_atoms": 0.5, "formation_energy_eV_per_atom": -0.344, "structure_is_by_analogy": true}, {"formula": "RuBr2F2", "space_group": "Cmmm", "share_of_atoms": 0.5, "formation_energy_eV_per_atom": -1.203, "structure_is_from": "our own calculations"}], "energy_above_that_mixture_meV_per_atom": 117}, "structure": {"cell": {"a": 6.496, "b": 8.301, "c": 10.916, "beta": 94.84}, "sites": [["Ru", "4g", 0.0763, 0.1595, 0.1098], ["Br", "4g", 0.0036, 0.4502, 0.1233], ["Br", "4g", 0.1123, 0.1407, 0.5933], ["Br", "4g", 0.4023, 0.2004, 0.0376], ["F", "4g", 0.1832, 0.135, 0.2919]], "relaxed_in": "r²SCAN+rVV10", "before_relaxation": {"source": "a calculated one from the Alexandria database", "space_group": "P2/c", "cell": {"a": 6.98, "b": 8.535, "c": 11.198, "beta": 92.04}, "sites": [["Ru", "4g", 0.0739, 0.1555, 0.1091], ["Br", "4g", 0.0104, 0.4394, 0.1225], ["Br", "4g", 0.0936, 0.1399, 0.5879], ["Br", "4g", 0.3853, 0.1891, 0.0353], ["F", "4g", 0.1725, 0.1335, 0.288]]}}, "notes_on_the_results": {"notes": ["DFT reaches this structure both by itself and after a learned potential has taken the relaxation's first steps. No distortion of lower symmetry was looked for, except any that an order of spins or orbitals brings, so the crystal may be unstable against one.", "Through its 4 Br and 2 F, Ru shares edges with 2 Ru.", "The strongest bonds, judged by their lengths, form layers, and the shortest contact between those is Br–F at 3.19 Å."]}, "run_times": {"relaxation_and_ground_state": ["The learned potential PET-MAD, first guess at the structure, which DFT may not use (20 atoms): 10 s on 4 vCPUs (AMD EPYC).", "r²SCAN+rVV10 single point, 31 runs: from 10 s (20 atoms, 18 k-points, spin-polarised) to 84 s (80 atoms, 12 k-points, spin-polarised, light settings) on 16 vCPUs (Intel Xeon), summing to 15 min.", "r²SCAN+rVV10 relaxation, 11 runs (spin-polarised): from 18 s (20 atoms, 30 k-points, 2 steps) to 4.5 min (40 atoms, 80 k-points, 6 steps) on 16 vCPUs, summing to 18 min.", "r²SCAN+rVV10 single point with band energies (20 atoms, 160 k-points, bands at 214 k-points, spin-polarised): 1.9 min on 16 vCPUs (Intel Xeon).", "Together these used 9.3 vCPU-hours."]}}